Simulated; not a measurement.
{"formula": "Ho6CoBi2", "space_group": "P-62m", "property": "Bader charges", "method": {"name": "r²SCAN+rVV10, with Bader's analysis of the density", "program": "our DFT code", "known_error": "In our tests on ten compounds of lanthanides with 4f in the core, our DFT code's charge on the lanthanide was 0.03 to 0.08 e higher than VASP's, and no other element's differed by more."}, "notes": ["Sites are numbered by element in the order of the structure's list, and are given only where an element's atoms differ by 0.05 e or more.", "A Bader charge is not an oxidation state: in a salt it's usually smaller, and in an alloy it also counts how the atoms share the space.", "Our own script averages the atoms' charges, and gives any maximum of the density on a bond between two like atoms of a non-metal or metalloid to those atoms.", "Electrons between the atoms, as in an electride, count as an atom's unless the density has a maximum there.", "The values leave out spin–orbit coupling.", "The remaining notes are on the crystal's structure and ground state.", "Ho is calculated as trivalent, with its 4f electrons held in the core, so their moment and levels are left out. Its PAW file is pslibrary's, regenerated with an added f projector that was set by agreement with VASP.", "r²SCAN puts the magnetic metals Cr, Fe and Co too low in energy beside many of their compounds, so one that has been made can seem unstable, most of all where that element is among its competing phases.", "The ground state's values with spin–orbit coupling are our DFT code's without it, plus the changes that VASP finds in r²SCAN, since our DFT code can't add it with our PAW files that hold 4f electrons in the core.", "r²SCAN+rVV10 can give a metal moments that are too large, or that the real one lacks, and can choose the wrong order."], "values": {"mean_charges_e": {"Ho": 1.07, "Co": -2.59, "Bi": -1.92}, "charges_of_unlike_sites_e": {"Ho1": 1.17, "Ho2": 0.98}, "mean_basin_volumes_Å3": {"Ho": 21.4, "Co": 31.1, "Bi": 40.5}}, "structure": {"cell": {"a": 8.237, "c": 4.09}, "sites": [["Ho", "3f", 0.3938, 0, 0], ["Ho", "3g", 0.7653, 0, 0.5], ["Co", "1a", 0, 0, 0], ["Bi", "2d", "1/3", "2/3", 0.5]], "relaxed_in": "r²SCAN+rVV10", "starting_structure": "a calculated one from the Materials Project"}, "ground_state": {"method": "r²SCAN+rVV10", "program": "our DFT code", "energy_above_hull_meV_per_atom": 18, "magnetic_order_without_4f_moments": "ferromagnetic"}, "notes_on_the_results": {"notes": ["The remaining notes are on the crystal's structure and ground state.", "Its lanthanide's own metal may have a lower magnetic order or stacking than we have counted, which could raise the energy above the hull slightly."]}, "run_times": {"this_property": ["Our DFT code, r²SCAN+rVV10 single point with Bader charges (9 atoms, 432 k-points, spin-polarised): 69 s on 16 vCPUs (AMD EPYC)."]}}